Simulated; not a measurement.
{"formula": "YMo2F11", "space_group": "Ibam", "property": "effective masses", "method": {"name": "r²SCAN+U without spin–orbit coupling or phonons, as the bare bands' conductivity masses, averaged over each edge's carriers at 300 K", "program": "The DFT code and BoltzTraP2 26.3.1"}, "notes": ["A carrier's mass is the harmonic mean over directions.", "The distance to the next band is the least at one k-point, among the states within 0.1 eV of the edge.", "The moments are held in their order, which a real crystal may have lost at 300 K. Another order, even of nearly the same energy, can halve or double a heavy mass.", "Values are capped at 50 mₑ. A heavier mass is only rough, and the interpolation's noise can make it far too light.", "These masses can depend strongly on the U, and with the same U two codes differed by a quarter in one of our tests. Real carriers in such a crystal may hop as small polarons, which are left out.", "Coordinates of k are in the reciprocal axes of the conventional cell.", "The remaining notes are on the crystal's structure and ground state.", "The gap in r²SCAN+U may be too narrow, but a U on Mo or W can also open a gap in a crystal that is really a metal.", "r²SCAN+U can choose the wrong magnetic order, or give one to a crystal that really has none."], "caution": "Some of these results are doubtful; see the notes after them.", "structure": {"cell": {"a": 7.542, "b": 9.705, "c": 10.578}, "sites": [["Y", "4a", 0, 0, 0.25], ["Mo", "8j", 0.1392, 0.3193, 0], ["F", "4d", 0.5, 0, 0], ["F", "8j", 0.1325, 0.7164, 0], ["F", "16k", 0.0959, 0.185, 0.1395], ["F", "16k", 0.2341, 0.0708, 0.3691]], "relaxed_in": "r²SCAN+U (U = 2.7 eV on Mo)", "starting_structure": "a calculated one from the Alexandria database"}, "values": {"electron_mass_mₑ": 3.0, "electron_masses_by_direction_mₑ": {"along b": 1.8, "along a": 2.8, "along c": 15}, "electron_density_of_states_mass_mₑ": 3.5, "effective_density_of_conduction_states_at_300_K_per_cm3": 1.6e+20, "conduction_bottom_at": "zone-boundary point k = (0, 0, 1)", "distance_to_the_next_conduction_band_of_its_spin_eV": 0.25, "hole_mass_mₑ": 11, "hole_masses_by_direction_mₑ": {"along b": 4.0, "along a": "over 50", "along c": "over 50"}, "hole_density_of_states_mass_mₑ": 16, "effective_density_of_valence_states_at_300_K_per_cm3": 1.7e+21, "valence_top_at": "zone-boundary point k = (0.5, 0, 0.5)", "distance_to_the_next_valence_band_of_its_spin_eV": 0.0}, "ground_state": {"method": "r²SCAN+U", "program": "dft", "energy_above_hull_meV_per_atom": 6, "magnetic_order": "antiferromagnetic"}, "notes_on_the_results": {"notes": ["Holes, whose edge lies at the zone-boundary point k = (0.5, 0, 0.5): 3.95 mₑ along b, 110 along a and 140 along c, with a harmonic mean of 11.1. Their density-of-states mass, with all bands and valleys, is 16.3 mₑ. At the edge's own wavevector, the next band of its spin lies 0.15 eV lower. Among the states within 0.1 eV of the edge, that vertical distance falls to zero."], "on_the_method": {"known_error": "We have no test on magnets or on bands as narrow as its electrons' and holes', whose masses depend strongly on the functional and the U, and whose real carriers often hop as small polarons."}}, "run_times": {"this_property": ["r²SCAN+U single point with band energies, 6 runs (28 atoms, 96 k-points, spin-polarised): from 25 s (bands at 1 k-point) to 3.7 min (bands at 320 k-points) on 16 vCPUs (AMD EPYC), summing to 12 min.", "BoltzTraP2, band interpolation and Boltzmann transport (28 atoms, 12 bands, 396 irreducible k-points): 7 s on 4 vCPUs (AMD EPYC).", "Together these used 3.2 vCPU-hours."]}}